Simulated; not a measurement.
{"formula": "Cs2KTaTe4", "space_group": "I-42m", "property": "electric field gradients and quadrupole couplings", "method": {"name": "r²SCAN+rVV10", "program": "dft", "known_error": "In our tests on 74 crystals, 83 quadrupole couplings of various elements lay typically 10% from the measured ones, and within 25% four times in five, though small ones can be far off."}, "notes": ["The gradients are for atoms at rest. Vzz is the tensor's principal value of largest size. A coupling is the size of eQVzz/h, for the isotope's tabulated quadrupole moment Q (Stone, IAEA, INDC(NDS)-0833, 2021).", "Spin–orbit coupling is left out, which can move the gradients at and beside Ta and Te. In our tests it moved some heavy elements' by next to nothing, and Bi's in Bi₂Se₃ by over half.", "The remaining notes are on the crystal's structure and ground state.", "The gap in r²SCAN+rVV10 is typically 20 to 30% too narrow, by our tests.", "With spin–orbit coupling a gap in r²SCAN+rVV10 is usually too narrow, so it needn't be nearer the real one than the gap without."], "structure": {"cell": {"a": 9.118, "c": 8.398}, "sites": [["Cs", "4c", 0, 0.5, 0], ["K", "2a", 0, 0, 0], ["Ta", "2b", 0, 0, 0.5], ["Te", "8i", 0.1657, 0.1657, 0.3189]], "relaxed_in": "r²SCAN+rVV10", "starting_structure": "a calculated one from the Open Quantum Materials Database"}, "values": {"sites": {"Cs": {"Vzz_1e21_V_per_m2": -9.98, "asymmetry": 0.49, "isotope": "133Cs", "quadrupole_coupling_size_MHz": 0.828, "highest_NQR_line_MHz": 0.173}, "K": {"Vzz_1e21_V_per_m2": -2.34, "asymmetry": 0.0, "Vzz_axis": "along c", "isotope": "39K", "quadrupole_coupling_size_MHz": 3.41, "highest_NQR_line_MHz": 1.71}, "Ta": {"Vzz_1e21_V_per_m2": -0.28, "asymmetry": 0.0, "isotope": "181Ta", "quadrupole_coupling_size_MHz": 21.8, "highest_NQR_line_MHz": 4.67}, "Te": {"Vzz_1e21_V_per_m2": 3.16, "asymmetry": 0.32}}}, "ground_state": {"method": "r²SCAN+rVV10", "program": "dft", "energy_above_hull_meV_per_atom": 46, "magnetic_order": "none"}, "run_times": {"this_property": ["r²SCAN+rVV10 single point with electric field gradients (8 atoms, 5×5×5 k-mesh): 31 s on 4 vCPUs (Intel Xeon)."]}}